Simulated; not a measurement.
{"formula": "InSbO4", "space_group": "P2_1/c", "property": "elastic stiffness", "method": {"name": "r²SCAN, from the stresses under strains of about 1% with the atoms relaxed, at 0 K", "program": "dft", "known_error": "In our tests of r²SCAN on semiconductors and insulators without moments, the bulk modulus was typically 6% from the measured one (167 crystals), and the shear modulus 4%, mostly too high (57)."}, "notes": ["The constants are the independent ones, in Voigt's notation, with x along a and y in the plane of a and b.", "The first three moduli are a polycrystal's, as Hill's means of Reuss's and Voigt's bounds, and they give the sound speeds and the Debye temperature. The hydrostatic bulk modulus is a single crystal's, in the limit of zero pressure. The minimum conductivity is Cahill's estimate of what vibrations alone would carry in the same solid fully disordered, at high temperature, and isn't the crystal's.", "An elastically stable crystal can still have unstable vibrations.", "The values leave out spin–orbit coupling.", "The remaining notes are on the crystal's structure and ground state.", "The crystal lies 12 meV per atom above another structure of this formula, one from Alexandria in space group P2_1/c too but with its atoms arranged differently.", "The gap of an oxide of Zn, Cd, In or tetravalent Sn in r²SCAN is often half the real one."], "values": {"bulk_modulus_GPa": 178, "shear_modulus_GPa": 77.7, "young_modulus_GPa": 203, "poisson_ratio": 0.31, "elastically_stable": true, "elastic_constants_GPa": {"C11": 283, "C12": 130, "C13": 95.4, "C22": 301, "C23": 118, "C33": 334, "C44": 80.7, "C55": 60.1, "C66": 69.8, "C15": 9.9, "C25": 23.6, "C35": -11.2, "C46": 8.1}, "density_g_per_cm3": 6.94, "hydrostatic_bulk_modulus_GPa": 177, "bulk_modulus_bounds_GPa": [177, 179], "shear_modulus_bounds_GPa": [75.0, 80.4], "universal_anisotropy_index": 0.37, "bulk_over_shear_modulus": 2.29, "young_moduli_along_x_y_z_GPa": [220, 214, 272], "linear_compressibilities_along_x_y_z_per_TPa": [2.16, 1.76, 1.73], "longitudinal_sound_speed_km_per_s": 6.37, "transverse_sound_speed_km_per_s": 3.35, "mean_sound_speed_km_per_s": 3.74, "debye_temperature_K": 487, "minimum_lattice_thermal_conductivity_W_per_m_K": 1.4}, "measured": ["Measured on InSbO4 (tetragonal, P42/mnm): density 6.89 g/cm³ (calculated from lattice parameters).", "Measured on InSbO4 (monoclinic): density 6.89 g/cm³."], "structure": {"cell": {"a": 7.516, "b": 5.245, "c": 7.434, "beta": 100.9}, "sites": [["In", "4e", 0.1587, 0.2427, 0.3575], ["Sb", "4e", 0.3311, 0.7478, 0.1854], ["O", "4e", 0.1001, 0.5698, 0.1861], ["O", "4e", 0.193, 0.0547, 0.1032], ["O", "4e", 0.3221, 0.6039, 0.9364], ["O", "4e", 0.4335, 0.0776, 0.8061]], "relaxed_in": "r²SCAN", "starting_structure": "a calculated one from the Materials Project"}, "ground_state": {"method": "r²SCAN", "program": "dft", "energy_above_hull_meV_per_atom": 12, "magnetic_order": "none"}, "run_times": {"this_property": ["r²SCAN relaxation in a fixed cell for the elastic constants, 9 runs (24 atoms, 72 k-points): from 14 s to 43 s (both of those: 5 steps) on 16 vCPUs, summing to 4.2 min."]}}